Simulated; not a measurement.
{"formula": "Ba4TiNb3O12", "space_group": "Im-3m", "property": "orbital make-up of the electronic states", "method": {"name": "r²SCAN+U (U = 1.4 eV on Ti), with Löwdin's projections of the states", "program": "our DFT code", "known_error": "In our tests on eleven compounds of Cr to Ni, VASP's U, which acts on other orbitals than our DFT code's, gave the d states 1 to 9 points more of the valence edge, in one made the lowest empty state another band's, and moved the d states' centre up by up to 0.4 eV and the anion's p down by up to 0.6 in the five where those were compared, while another choice of orbitals often changes a share by 10 to 60% of itself."}, "notes": ["Our DFT code projects the states on free atoms' orbitals, made orthogonal by Löwdin's method, and our own script averages over energy, so counts and shares are approximate.", "A shell's centre is the mean energy of the middle 80% of its filled states, over all its element's atoms, and its marks are the means around their 10% and 90% points. Its count includes its share of the bonds, so a formally empty shell has one too.", "What a shell has below the lowest energy that is counted, as in the 2s bands of N, O and F, is left out, so its count can be short.", "Energies are from the Fermi level, and states are counted down to −12 eV, or −17 for Ba 5p. A shell may have gaps between its marks, so its centre is a mean and needn't be a level. Weight in a distant band can pull a mark far out, and the centre too.", "The U lowers the filled states of the shell that it acts on and raises the empty ones, so these figures depend on its size.", "Densities of states are of both spins, and are converged to about 5%, except beside narrow peaks and in dips. Those at the Fermi level are averaged over about 0.1 eV, so beside a steep edge they take in its tail.", "The rest of the states lies in shells that aren't named, such as most elements' outer s, or in no orbital, as between the atoms. Most metals' empty p shells aren't projected on, so their neighbours' counts and shares take in part of that weight.", "The empty d shell of Ba is projected on for the shares, and not for the counts.", "The d shell of Ba is wide enough to take in part of the neighbours' states, so its weight at the Fermi level can be too high.", "These states are calculated without spin–orbit coupling, which would split Ba 5p."], "caution": "The crystal's structure or ground state is in some doubt; see the notes after the results.", "structure": {"cell": {"a": 8.153}, "sites": [["Ba", "8c", 0.25, 0.25, 0.25], ["Ti", "2a", 0, 0, 0], ["Nb", "6b", 0, 0.5, 0.5], ["O", "12d", 0.25, 0, 0.5], ["O", "12e", 0.2494, 0, 0]], "relaxed_in": "r²SCAN+U (U = 1.4 eV on Ti)", "starting_structure": "a calculated one from the Alexandria database"}, "values": {"filled_shells": {"Ba 5p": {"electrons_per_atom": 5.9, "centre_eV": -13.7, "lower_mark_eV": -14.0, "upper_mark_eV": -12.1}, "Ti 3d": {"electrons_per_atom": 2.1, "centre_eV": -4.56, "lower_mark_eV": -7.1, "upper_mark_eV": -0.3}, "Nb 4d": {"electrons_per_atom": 2.8, "centre_eV": -5.35, "lower_mark_eV": -7.8, "upper_mark_eV": -0.3}, "O 2p": {"electrons_per_atom": 5.0, "centre_eV": -5.43, "lower_mark_eV": -7.3, "upper_mark_eV": -4.0}}, "states_at_the_fermi_level_per_eV_per_atom": 0.25, "mean_states_per_eV_per_atom_in_ranges_from_the_fermi_level": {"−1.5 to 0 eV": 0.1, "−0.3 to 0 eV": 0.23, "0 to 0.3 eV": 0.3, "0 to 1.5 eV": 0.48}, "shares_at_the_fermi_level_percent": {"Nb 4d": 66, "Ti 3d": 16, "O 2p": 12, "Ba 5d": 3, "the rest": 2}, "states_at_the_fermi_level_per_eV_per_atom_of_its_element": {"Ba 5d": 0.042, "Ti 3d": 0.82, "Nb 4d": 1.11, "O 2p": 0.051}}, "ground_state": {"method": "r²SCAN+U", "program": "our DFT code", "energy_above_hull_meV_per_atom": 2, "magnetic_order": "none"}, "notes_on_the_results": {"notes": ["Within 1.5 eV of the Fermi level the density of states, per eV and atom and averaged over about 0.1 eV, is highest (0.94) at +1.45 eV. Unaveraged, it is under 0.002, as in a gap or a very light band, from about −3.58 to −0.88 eV.", "The remaining notes are on the crystal's structure and ground state.", "The ground state's Fermi level lies about 0.9 eV above a gap of about 2.7 eV, with 3 electrons between them for every 20 atoms.", "The crystal comes out as a metal with its U, which suits insulators: a U favours moments, and an order of charges or orbitals that would open a gap can be missed."]}, "run_times": {"this_property": ["Our DFT code, r²SCAN+U single point with density of states, 2 runs (20 atoms, 6×6×6 k-mesh, 12×12×12 k-mesh for the density of states): 23 s each on 16 vCPUs (AMD EPYC).", "Of these, the runs added for the analysis of the shells (methods run: r²SCAN+U) used 6.1 vCPU-minutes.", "Of these, the runs added for the analysis of the Fermi level (methods run: r²SCAN+U) used 6.1 vCPU-minutes.", "A calculation may also rest on runs that weren't added for it."]}}